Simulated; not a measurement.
{"formula": "MoTe2", "space_group": "P6_3/mmc", "property": "pair of antisites", "of": {"defect": "Mo and Te on each other's sites", "charge": 0}, "method": {"name": "r²SCAN+rVV10 supercell, relaxed in a fixed cell", "program": "dft", "known_error": "It wasn't checked against measurement; in seven tests a larger cell changed it by up to 0.34 eV, and may change it by more where the two atoms aren't neighbours or leave their sites."}, "notes": ["Two nearby atoms of unlike elements, from among Mo and Te, were exchanged in a supercell of 72 atoms that repeats every 12.3 Å, and all atoms were relaxed in the fixed cell.", "Only the neutral defect was calculated, though in a crystal with a gap a charged one may cost less.", "The values leave out spin–orbit coupling.", "The remaining notes are on the crystal's structure and ground state.", "Without spin–orbit coupling, a narrow gap in r²SCAN+rVV10 of a compound of Sb, Te, Hg or Tl can be too wide as well as too narrow."], "structure": {"cell": {"a": 3.542, "c": 14.18}, "sites": [["Mo", "2c", "1/3", "2/3", 0.25], ["Te", "4f", "1/3", "2/3", 0.6234]], "relaxed_in": "r²SCAN+rVV10", "starting_structure": "a measured one from the Crystallography Open Database"}, "values": {"energy_to_exchange_two_nearby_atoms_eV": 6.06}, "ground_state": {"method": "r²SCAN+rVV10", "program": "dft", "energy_above_hull_meV_per_atom": 0, "magnetic_order": "none"}, "notes_on_the_results": {"notes": ["The pair is Mo–Te (2.72 Å), whose exchange takes 6.06 eV.", "The mean distance to the atoms that were nearest to each site goes from 2.72 to 3.13 Å with Te on Mo's site and from 2.72 to 2.50 Å with Mo on Te's site. The distances that shorten by 0.4 Å or more, to under 3.6 Å, are 2 Mo–Te from 3.54 to 2.80 Å and 1 Mo–Mo from 4.47 to 3.58 Å. Besides, 1 Te and 1 Mo move by 1.1 Å.", "The crystal's gap in r²SCAN+rVV10 is 0.87 eV, and the swap leaves 2.0 empty states in it, about 0.6 eV above the valence band. Further empty levels lie down to about 0.1 eV under the conduction band, and its filled levels lie up to about 0.2 eV above the valence band.", "A learned potential (PET-OMat) gave DFT its first guess, and found no other low minimum by pushing the atoms around this pair, leaving aside any in which it goes back."]}, "run_times": {"this_property": ["The learned potential PET-OMat, relaxations of a supercell with an antisite pair (72 atoms, 1 defect position): 47 s on 16 vCPUs (AMD EPYC).", "r²SCAN+rVV10 relaxation in a fixed cell, 2 runs (72 atoms, 2×2×2 k-mesh): 25 min (5 steps) and 28 min (11 steps) on 16 vCPUs.", "r²SCAN+rVV10 single point, 3 runs (72 atoms): from 4.1 min (3×3×3 k-mesh) to 19 min (2×2×2 k-mesh, spin-polarised) on 16 vCPUs (AMD EPYC), summing to 34 min.", "r²SCAN+rVV10 single point, 2 runs (6 atoms): 4 s (96 k-points) and 5 s (324 k-points) on 4 vCPUs (AMD EPYC).", "Together these used 23 vCPU-hours.", "Its runs, timed or not, include those on the perfect crystal."]}}